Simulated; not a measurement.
{"material": "amorphous SiO₂/largely crystalline HfO₂ with an oxide layer of 75% V and 25% Ti", "family": "dipole layers between amorphous silica and largely crystalline hafnia", "design": {"dopant": "V", "codopant": "Ti", "share": 25}, "added_cations_1e14_per_cm2": {"Ti": 1.81, "V": 5.44}, "method": "Learned potentials made this structure. NEP89 quenched the two films, and PET-MAD relaxed them, and then, with every mass set to 25 u, melted the middle of the stack at 5000 K, held it at 3200 K for 4.5 ps, cooled it to 1400 K in 9 ps and then to 100 K, and relaxed it. r²SCAN at 500 eV (PAW, Γ point, dipole correction) then relaxed it for up to 12 steps, towards 0.12 eV/Å. Atoms tagged 0 stayed where the potentials put them, and those tagged 2 moved as one body. The undoped stacks' and crystalline oxides' values were calculated beforehand in the DFT code, with the same PAW files. A threshold shift is the vacuum step of a blank, which is the same stack with a layer of HfO₂, less this stack's.", "check_against_measurements": "This method missed its check: for six elements, differences between mean shifts were 0.32 V off, where 0.25 was allowed and predicting no change gives 0.44. That supports a large change's direction, and not its size. The other quantities are unchecked. Measured with Ti alone, in other stacks: about +0.25 V for 1 nm of its oxide (Maeng et al., Applied Physics Letters 96, 082905, 2010). No measured shift was compared for V.", "limits": "There is no silicon channel, gate metal or fixed charge, and the layer was put at the interface by hand. The potentials have no explicit long-range electrostatics. PET-MAD's energies favour large dipoles more than r²SCAN's do, so it probably exaggerates differences between layers. The slab's free faces can set its gap. The melt's height is fixed by an assumed volume for each oxide, which the added thickness mostly repeats.", "note": "This is one small glass. Its step scatters from glass to glass by 0.6 to 1.2 V, depending on the layer, so only the mean of many is a prediction. A state's shares are as the DFT code divides it among the atoms, and another division would give other shares.", "zero_of_the_shifts": "The blank only adds HfO₂ to HfO₂, which should shift nothing, yet its vacuum step lies 0.26 ± 0.05 V from that of the stack with no layer, for an unknown cause. So the zero of these shifts is unsure by about that much, and those from the blank were mostly more negative than the measured ones. This layer's mean shift is negative from the blank and positive from the stack with no layer, so the calculation doesn't show which way it moves a threshold.", "threshold_shift_of_all_cells_V": {"mean": -0.222, "standard_error": 0.061, "cells": 125, "mean_from_the_stack_with_no_layer": 0.061}, "r2SCAN": {"vacuum_step_hafnia_less_silica_eV": -1.065, "slab_gap_eV": 2.192, "highest_filled_state_shares": {"Si": 0.0, "O": 0.95, "Hf": 0.04, "V": 0.0, "Ti": 0.0}, "lowest_empty_state_shares": {"Si": 0.0, "O": 0.23, "Hf": 0.03, "V": 0.74, "Ti": 0.0}, "threshold_shift_V": 0.214, "largest_force_left_eV_per_angstrom": 0.044, "dopants": {"Ti": {"effective_coordination_number": 4.27, "oxygen_bond_angstrom": 1.893, "share_of_its_oxygens_on_Si": 0.4, "share_of_its_oxygens_on_Hf": 0.7}, "V": {"effective_coordination_number": 3.93, "oxygen_bond_angstrom": 1.729, "share_of_its_oxygens_on_Si": 0.21, "share_of_its_oxygens_on_Hf": 0.62}}, "Si_O_Si_bridges": 42, "oxygens_on_one_Si": 12, "O_O_bonds": 0}, "structure_from_the_learned_potentials": {"cell_angstrom": [10.5, 10.5, 30.0], "elements": "Si O Si O O O O O O Si O O O O Si Si O Si O Si O O O O Si O Si Si O O Si O O Si Si Si O O O Si O Si O O O Si Si Si Si O O O O O O O O O O O Si Si O O Si O O Si O O O O O O O Hf Hf O O Hf O O O Hf O O Hf O Hf O O Hf O Hf O O Hf Hf O O Hf O O Hf O O O O Hf Hf Hf O O O O O Hf O Hf O O O O O O O O Hf Hf O O O Hf Hf Hf O O O O O O Hf Hf O V O O O Ti O V O O V O O O O V O O O O V O O V Ti O O O", "tags": "000101000011010100011110011110011111011001010010000110010001110111100011112121111121212121212111112212112121222211122122222112111221221212221222111111111111111111111111111", "positions_angstrom": [[9.522, 5.212, 6.575], [1.116, 10.161, 7.785], [8.882, 2.516, 6.568], [0.418, 10.3, 14.473], [2.77, 6.05, 5.742], [7.708, 3.292, 13.35], [8.828, 3.955, 5.791], [6.67, 3.954, 9.141], [2.35, 8.626, 5.86], [1.227, 9.735, 6.196], [8.669, 10.306, 16.628], [9.748, 4.658, 14.541], [7.623, 1.512, 6.301], [4.743, 8.231, 10.305], [9.323, 7.994, 6.514], [3.398, 4.397, 9.318], [2.025, 3.406, 5.48], [4.542, 7.228, 9.025], [2.175, 1.933, 7.53], [3.041, 0.39, 11.331], [8.809, 1.23, 10.643], [0.513, 1.728, 9.454], [2.83, 1.914, 11.808], [5.944, 7.46, 8.207], [6.15, 8.318, 6.827], [4.545, 10.408, 11.662], [4.966, 6.124, 15.663], [9.376, 7.716, 9.59], [2.746, 0.336, 9.734], [8.635, 5.38, 7.942], [1.447, 2.0, 6.073], [6.888, 9.92, 10.601], [6.411, 2.547, 11.132], [8.431, 6.419, 11.407], [9.936, 2.386, 10.473], [1.883, 3.232, 11.69], [1.71, 0.561, 5.352], [4.292, 3.079, 9.584], [8.515, 7.022, 12.925], [3.375, 7.465, 6.31], [9.518, 6.581, 5.732], [6.744, 3.794, 12.169], [7.717, 8.217, 6.407], [4.239, 5.753, 9.649], [3.365, 7.484, 7.936], [2.111, 4.739, 6.456], [8.648, 3.453, 14.678], [8.258, 4.146, 8.917], [6.875, 0.624, 7.467], [3.033, 4.495, 7.751], [9.944, 7.774, 8.02], [7.446, 5.129, 11.524], [0.338, 2.739, 11.784], [5.924, 9.937, 6.919], [8.842, 2.826, 8.166], [9.496, 9.254, 10.126], [4.935, 7.755, 5.855], [0.576, 4.932, 6.954], [10.242, 9.147, 5.826], [9.963, 6.594, 10.681], [8.308, 10.349, 9.949], [5.834, 2.67, 9.608], [5.98, 1.523, 8.459], [7.83, 7.29, 10.116], [5.599, 9.213, 11.294], [9.216, 3.848, 10.218], [2.266, 4.174, 12.942], [1.67, 0.915, 8.683], [10.326, 1.927, 6.196], [8.086, 10.448, 8.312], [2.152, 4.12, 10.331], [9.153, 4.738, 18.6], [4.914, 3.51, 20.771], [3.168, 9.687, 14.673], [1.355, 4.637, 24.643], [4.92, 9.606, 15.814], [8.36, 6.082, 23.113], [1.549, 9.358, 17.653], [8.234, 8.769, 20.835], [10.048, 8.09, 20.472], [9.11, 8.247, 15.184], [3.735, 6.474, 12.671], [6.603, 2.246, 22.637], [9.972, 1.738, 20.343], [1.348, 2.194, 24.58], [8.724, 6.289, 16.494], [3.104, 3.49, 24.219], [3.028, 3.893, 19.18], [6.605, 3.496, 24.224], [1.414, 1.352, 21.008], [4.858, 9.888, 24.64], [3.158, 2.396, 20.487], [10.102, 7.489, 22.622], [3.167, 7.544, 20.531], [7.73, 3.704, 15.985], [3.057, 1.045, 18.937], [10.221, 6.555, 15.103], [4.633, 10.234, 19.334], [6.608, 10.216, 22.826], [8.361, 9.894, 24.637], [6.587, 2.384, 20.418], [3.108, 4.96, 22.828], [6.61, 8.58, 15.721], [8.298, 8.198, 17.232], [10.104, 10.216, 22.816], [6.484, 3.977, 18.942], [3.103, 2.239, 22.632], [8.22, 1.021, 21.04], [4.858, 0.831, 23.118], [10.108, 8.743, 24.206], [1.356, 0.828, 23.105], [10.097, 2.243, 22.626], [0.512, 1.335, 18.504], [5.246, 4.187, 12.66], [8.626, 6.193, 20.919], [8.356, 2.201, 24.589], [4.858, 6.079, 23.116], [8.377, 3.455, 20.757], [3.109, 8.742, 24.21], [6.618, 7.494, 22.631], [3.111, 7.488, 22.627], [3.11, 10.212, 22.819], [4.852, 4.64, 24.648], [9.708, 7.882, 18.551], [5.871, 1.311, 18.808], [1.357, 7.446, 24.575], [4.792, 1.009, 21.0], [7.459, 4.988, 17.449], [6.816, 7.568, 20.433], [8.368, 7.45, 24.588], [6.607, 4.967, 22.834], [5.405, 5.428, 17.077], [8.356, 0.835, 23.111], [1.357, 6.074, 23.109], [4.662, 4.899, 19.192], [4.851, 2.197, 24.593], [4.844, 6.189, 20.804], [4.863, 7.447, 24.586], [8.357, 4.645, 24.644], [10.107, 4.961, 22.823], [6.992, 9.59, 18.404], [6.613, 8.744, 24.216], [10.103, 3.49, 24.215], [1.359, 9.888, 24.63], [1.457, 0.012, 18.933], [4.148, 9.366, 17.552], [6.104, 8.532, 12.716], [0.145, 9.967, 20.072], [7.224, 7.896, 14.034], [2.0, 9.9, 12.138], [1.701, 9.369, 13.795], [3.948, 5.046, 14.991], [1.119, 7.807, 13.88], [3.804, 5.006, 13.246], [6.08, 0.698, 16.318], [3.248, 6.768, 18.603], [7.089, 6.905, 18.528], [8.063, 10.178, 13.897], [9.19, 0.157, 14.954], [1.295, 6.847, 20.869], [4.074, 7.48, 15.924], [1.282, 6.839, 16.387], [8.33, 1.681, 18.533], [9.43, 4.661, 20.23], [5.138, 8.652, 20.426], [9.264, 1.909, 14.88], [7.234, 0.659, 17.717], [2.601, 7.753, 17.188], [2.752, 9.366, 19.989], [6.212, 6.394, 14.622], [0.348, 3.736, 20.336]]}, "structure_after_r2SCAN": {"cell_angstrom": [10.5, 10.5, 30.0], "elements": "Si O Si O O O O O O Si O O O O Si Si O Si O Si O O O O Si O Si Si O O Si O O Si Si Si O O O Si O Si O O O Si Si Si Si O O O O O O O O O O O Si Si O O Si O O Si O O O O O O O Hf Hf O O Hf O O O Hf O O Hf O Hf O O Hf O Hf O O Hf Hf O O Hf O O Hf O O O O Hf Hf Hf O O O O O Hf O Hf O O O O O O O O Hf Hf O O O Hf Hf Hf O O O O O O Hf Hf O V O O O Ti O V O O V O O O O V O O O O V O O V Ti O O O", "tags": "000101000011010100011110011110011111011001010010000110010001110111100011112121111121212121212111112212112121222211122122222112111221221212221222111111111111111111111111111", "positions_angstrom": [[9.522, 5.212, 6.575], [1.116, 10.161, 7.785], [8.882, 2.516, 6.568], [0.105, 10.677, 13.974], [2.77, 6.05, 5.742], [7.649, 3.485, 13.296], [8.828, 3.955, 5.791], [6.67, 3.954, 9.141], [2.35, 8.626, 5.86], [1.227, 9.735, 6.196], [8.275, 10.755, 16.371], [9.574, 5.02, 14.488], [7.623, 1.512, 6.301], [4.708, 8.282, 10.257], [9.323, 7.994, 6.514], [3.393, 4.404, 9.305], [2.025, 3.406, 5.48], [4.542, 7.228, 9.025], [2.175, 1.933, 7.53], [3.042, 0.467, 11.231], [8.769, 1.258, 10.634], [0.508, 1.691, 9.476], [2.838, 1.972, 11.767], [5.944, 7.46, 8.207], [6.15, 8.318, 6.827], [4.504, 10.442, 11.656], [4.463, 6.502, 15.484], [9.367, 7.758, 9.589], [2.871, 0.427, 9.625], [8.635, 5.38, 7.942], [1.447, 2.0, 6.073], [6.841, 9.987, 10.543], [6.344, 2.612, 11.151], [8.365, 6.494, 11.389], [9.918, 2.386, 10.469], [1.849, 3.252, 11.626], [1.71, 0.561, 5.352], [4.285, 3.09, 9.56], [8.442, 7.078, 12.923], [3.375, 7.465, 6.31], [9.518, 6.581, 5.732], [6.646, 3.909, 12.132], [7.717, 8.217, 6.407], [4.242, 5.755, 9.652], [3.365, 7.484, 7.936], [2.111, 4.739, 6.456], [8.52, 3.786, 14.644], [8.258, 4.146, 8.917], [6.875, 0.624, 7.467], [3.033, 4.495, 7.751], [9.944, 7.774, 8.02], [7.363, 5.219, 11.434], [0.323, 2.735, 11.773], [5.924, 9.937, 6.919], [8.842, 2.826, 8.166], [9.494, 9.293, 10.13], [4.935, 7.755, 5.855], [0.576, 4.932, 6.954], [10.242, 9.147, 5.826], [9.91, 6.625, 10.686], [8.293, 10.373, 9.942], [5.822, 2.679, 9.602], [5.98, 1.523, 8.459], [7.804, 7.388, 10.1], [5.563, 9.269, 11.228], [9.213, 3.856, 10.217], [2.208, 4.252, 12.826], [1.67, 0.915, 8.683], [10.326, 1.927, 6.196], [8.086, 10.448, 8.312], [2.106, 4.115, 10.254], [8.747, 5.349, 18.204], [4.411, 4.001, 20.399], [2.795, 10.062, 14.37], [0.852, 5.158, 24.239], [4.564, 10.023, 15.448], [7.857, 6.603, 22.709], [1.083, 9.964, 17.21], [7.766, 9.276, 20.461], [9.59, 8.646, 20.108], [8.778, 8.81, 14.851], [3.568, 6.598, 12.442], [6.1, 2.768, 22.233], [9.457, 2.268, 19.926], [0.845, 2.715, 24.176], [8.094, 6.854, 15.923], [2.6, 4.011, 23.815], [2.526, 4.426, 18.803], [6.102, 4.017, 23.82], [0.902, 1.844, 20.585], [4.355, 10.409, 24.236], [2.627, 2.926, 20.092], [9.598, 8.01, 22.218], [2.673, 8.076, 20.142], [7.464, 4.096, 15.829], [2.566, 1.587, 18.53], [9.86, 6.998, 14.743], [4.104, 10.774, 18.955], [6.105, 10.737, 22.422], [7.857, 10.415, 24.233], [6.115, 2.894, 20.031], [2.605, 5.481, 22.424], [6.242, 8.956, 15.428], [7.92, 8.715, 16.933], [9.601, 10.736, 22.412], [6.064, 4.497, 18.649], [2.599, 2.76, 22.228], [7.711, 1.533, 20.637], [4.355, 1.352, 22.713], [9.604, 9.264, 23.802], [0.852, 1.349, 22.701], [9.593, 2.764, 22.222], [0.033, 1.927, 18.086], [5.157, 4.337, 12.636], [8.13, 6.69, 20.532], [7.853, 2.722, 24.185], [4.355, 6.6, 22.712], [7.96, 3.949, 20.303], [2.606, 9.263, 23.806], [6.115, 8.015, 22.227], [2.608, 8.009, 22.223], [2.606, 10.733, 22.415], [4.349, 5.161, 24.244], [9.338, 8.3, 18.197], [5.422, 1.79, 18.417], [0.854, 7.967, 24.171], [4.272, 1.525, 20.598], [7.011, 5.492, 17.13], [6.329, 8.118, 20.037], [7.864, 7.972, 24.184], [6.104, 5.488, 22.43], [4.91, 5.881, 16.908], [7.852, 1.356, 22.707], [0.854, 6.595, 22.705], [4.182, 5.389, 18.884], [4.347, 2.718, 24.189], [4.35, 6.721, 20.444], [4.36, 7.968, 24.182], [7.854, 5.166, 24.24], [9.603, 5.482, 22.419], [6.594, 10.055, 18.083], [6.11, 9.265, 23.812], [9.6, 4.012, 23.811], [0.855, 10.409, 24.226], [0.949, 0.59, 18.505], [3.718, 9.88, 17.152], [6.084, 8.586, 12.616], [-0.405, 10.526, 19.603], [6.993, 7.936, 14.058], [1.847, 10.014, 11.817], [1.371, 9.671, 13.465], [3.503, 5.365, 14.846], [0.791, 8.103, 13.563], [3.673, 5.174, 13.116], [5.708, 1.11, 15.942], [2.774, 7.3, 18.241], [6.686, 7.423, 18.155], [7.797, 11.035, 13.655], [8.952, 0.599, 14.723], [0.803, 7.362, 20.486], [3.658, 7.906, 15.623], [0.838, 7.39, 16.104], [7.89, 2.185, 18.164], [9.004, 5.201, 19.844], [4.631, 9.177, 20.01], [9.252, 2.331, 14.946], [6.813, 1.117, 17.375], [2.153, 8.317, 16.858], [2.217, 9.876, 19.568], [5.779, 6.59, 14.523], [-0.08, 4.279, 19.956]]}, "run_times": ["melt and quench of 2 cells with the learned potential PET-MAD, 64 runs (171 atoms): 2,806 to 5,474 s each on 4 vCPUs (AMD EPYC, Intel Xeon).", "r²SCAN relaxation, 127 runs (171 atoms): 115 to 875 s each on 16 vCPUs (AMD EPYC, Intel Xeon).", "HSE06 single point, 4 runs (171 atoms): 516 to 1,240 s each on 16 vCPUs (AMD EPYC, Intel Xeon)."]}